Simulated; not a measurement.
{"formula": "Pb3Se2S", "space_group": "Immm", "property": "orbital make-up of the electronic states", "method": {"name": "r²SCAN+rVV10, with Löwdin's projections of the states", "program": "our DFT code", "known_error": "In our tests on 61 crystals, our DFT code and VASP agreed within 0.05 eV on a centre and 1 point on a share nine times in ten, but another choice of orbitals often changes a share by 10 to 60% of itself, and typically moves a centre by 0.1 eV, or by 0.3 for an early metal's d and 0.7 for a metal's p."}, "notes": ["Our DFT code projects the states on free atoms' orbitals, made orthogonal by Löwdin's method, and our own script averages over energy, so counts and shares are approximate.", "A shell's centre is the mean energy of the middle 80% of its filled states, over all its element's atoms, and its marks are the means around their 10% and 90% points. Its count includes its share of the bonds, so a formally empty shell has one too.", "Energies are from the valence-band top, and states are counted down to −17 eV. A shell may have gaps between its marks, so its centre is a mean and needn't be a level. Weight in a distant band can pull a mark far out, and the centre too.", "The shares of the highest filled and the lowest empty state are means over any states that are degenerate with them. Those within 0.3 eV can differ, since a flatter band nearby can outweigh that state.", "The rest of the states lies in shells that aren't named, such as most elements' outer s, or in no orbital, as between the atoms.", "These states are calculated without spin–orbit coupling, which would split Pb 6p and Se 4p, and could mix or swap the make-up of the band edges.", "The remaining notes are on the crystal's structure and ground state.", "Without spin–orbit coupling, the gap in r²SCAN+rVV10 of a compound of Pb, Bi or Po can be far wider than the real one, as it is in PbTe and Bi₂Te₃.", "With spin–orbit coupling a gap in r²SCAN+rVV10 is usually too narrow, so it needn't be nearer the real one than the gap without."], "structure": {"cell": {"a": 4.293, "b": 6.08, "c": 12.887}, "sites": [["Pb", "2a", 0, 0, 0], ["Pb", "4i", 0, 0, 0.3395], ["Se", "4j", 0.5, 0, 0.1686], ["S", "2d", 0.5, 0, 0.5]], "relaxed_in": "r²SCAN+rVV10", "starting_structure": "a calculated one from the Alexandria database"}, "values": {"filled_shells": {"Pb 6s": {"electrons_per_atom": 1.9, "centre_eV": -7.56, "lower_mark_eV": -9.7, "upper_mark_eV": -1.7}, "Pb 6p": {"electrons_per_atom": 1.6, "centre_eV": null, "lower_mark_eV": null, "upper_mark_eV": -1.7}, "Se 4p": {"electrons_per_atom": 4.6, "centre_eV": -2.53, "lower_mark_eV": -5.7, "upper_mark_eV": -1.0}, "S 3p": {"electrons_per_atom": 4.7, "centre_eV": -2.71, "lower_mark_eV": -5.6, "upper_mark_eV": -1.2}}, "shares_within_0.3_eV_of_the_valence_band_top_percent": {"Se 4p": 46, "Pb 6s": 25, "S 3p": 18, "Pb 6p": 9, "the rest": 3}, "shares_within_0.3_eV_of_the_conduction_band_bottom_percent": {"Pb 6p": 71, "Se 4p": 4, "S 3p": 2, "Pb 6s": 1, "the rest": 22}, "shares_of_the_highest_filled_state_percent": {"Se 4p": 51, "Pb 6s": 28, "S 3p": 20, "the rest": 2}, "shares_of_the_lowest_empty_state_percent": {"Pb 6p": 75, "the rest": 24}}, "ground_state": {"method": "r²SCAN+rVV10", "program": "our DFT code", "energy_above_hull_meV_per_atom": 6, "magnetic_order": "none"}, "notes_on_the_results": {"notes": ["Part of Pb 6p lies far down, among the s bands, which pull its lower mark down to −12.8 eV, and can pull its centre too, which comes out at −4.24 eV, so neither is given as a value."]}, "run_times": {"this_property": ["Our DFT code, r²SCAN+rVV10 single point with density of states (6 atoms, 7×7×7 k-mesh, 14×14×14 k-mesh for the density of states): 26 s on 16 vCPUs (Intel Xeon)."]}}